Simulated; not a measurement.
{"formula": "HgMnO3", "space_group": "P-1", "property": "effective masses", "method": {"name": "r²SCAN+U without spin–orbit coupling or phonons, as the bare bands' conductivity masses, averaged over each edge's carriers at 300 K", "program": "The DFT code and BoltzTraP2 26.3.1"}, "notes": ["A carrier's mass is the harmonic mean over directions.", "The distance to the next band is the least at one k-point, among the states within 0.1 eV of the edge.", "Spin–orbit coupling on its heavy atoms can change the masses markedly.", "The moments are held in their order, which a real crystal may have lost at 300 K. Another order, even of nearly the same energy, can halve or double a heavy mass.", "These masses can depend strongly on the U, and with the same U two codes differed by a quarter in one of our tests. Real carriers in such a crystal may hop as small polarons, which are left out.", "The remaining notes are on the crystal's structure and ground state.", "In our tests on oxides, the gap in r²SCAN with a U missed measured ones by 0.5 eV on average, and was about as often too wide as too narrow.", "r²SCAN+U can choose the wrong magnetic order, or give one to a crystal that really has none."], "caution": "Some of these results are doubtful; see the notes after them.", "values": {"electron_mass_mₑ": 0.94, "electron_masses_by_direction_mₑ": {"at 16° from the normal to the ab plane": 0.65, "at 16° from a": 0.8, "at 16° from the normal to the ac plane": 2.6}, "electron_density_of_states_mass_mₑ": 1.1, "effective_density_of_conduction_states_at_300_K_per_cm3": 2.8e+19, "distance_to_the_next_conduction_band_of_its_spin_eV": 0.46, "hole_mass_mₑ": 4.7, "hole_masses_by_direction_mₑ": {"at 13° from c": 3.4, "at 19° from b": 5.7, "at 5° from the normal to the bc plane": 6.0}, "hole_density_of_states_mass_mₑ": 7.3, "effective_density_of_valence_states_at_300_K_per_cm3": 5e+20, "distance_to_the_next_valence_band_of_its_spin_eV": 0.04}, "structure": {"cell": {"a": 5.125, "b": 5.136, "c": 5.844, "alpha": 96.1, "beta": 109.5, "gamma": 119.09}, "sites": [["Hg", "2i", 0.2337, 0.1393, 0.3915], ["Mn", "2i", 0.3262, 0.6669, 0.9911], ["O", "2i", 0.1225, 0.6905, 0.2034], ["O", "2i", 0.2741, 0.93, 0.807], ["O", "2i", 0.488, 0.5184, 0.7893]], "relaxed_in": "r²SCAN+U (U = 1.7 eV on Mn)", "starting_structure": "a calculated one from the Open Quantum Materials Database"}, "ground_state": {"method": "r²SCAN+U", "program": "dft", "energy_above_hull_meV_per_atom": 44, "magnetic_order": "antiferromagnetic"}, "notes_on_the_results": {"notes": ["The magnetic cell is twice as large as the crystal's primitive cell. That folds the bands, so the next band can be the same one, brought from another wavevector.", "The remaining notes are on the crystal's structure and ground state.", "The crystal's relaxation began in space group R-3 with 10 atoms in the primitive cell, and didn't keep that symmetry."], "on_the_method": {"known_error": "We have no test on magnets or on bands as narrow as its holes', whose masses depend strongly on the functional and the U, and whose real carriers often hop as small polarons."}}, "run_times": {"this_property": ["r²SCAN+U single point with band energies, 5 runs (20 atoms, 200 k-points, spin-polarised): from 23 s (bands at 114 k-points) to 2.5 min (bands at 320 k-points) on 16 vCPUs, summing to 5.9 min.", "BoltzTraP2, band interpolation and Boltzmann transport (20 atoms, 14 bands, 643 irreducible k-points): 14 s on 4 vCPUs (AMD EPYC).", "Together these used 95 vCPU-minutes."]}}